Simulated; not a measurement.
{"material": "amorphous SiO₂/largely crystalline HfO₂ with an oxide layer of 50% Rb and 50% Ta", "family": "dipole layers between amorphous silica and largely crystalline hafnia", "design": {"dopant": "Rb", "codopant": "Ta", "share": 50}, "added_cations_1e14_per_cm2": {"Rb": 3.63, "Ta": 3.63}, "method": "Learned potentials made this structure. NEP89 quenched the two films, and PET-MAD relaxed them, and then, with every mass set to 25 u, melted the middle of the stack at 5000 K, held it at 3200 K for 4.5 ps, cooled it to 1400 K in 9 ps and then to 100 K, and relaxed it. r²SCAN at 500 eV (PAW, Γ point, dipole correction) then relaxed it for up to 12 steps, towards 0.12 eV/Å. Atoms tagged 0 stayed where the potentials put them, and those tagged 2 moved as one body. The undoped stacks' and crystalline oxides' values were calculated beforehand in the DFT code, with the same PAW files. A threshold shift is the vacuum step of a blank, which is the same stack with a layer of HfO₂, less this stack's.", "check_against_measurements": "This method missed its check: for six elements, differences between mean shifts were 0.32 V off, where 0.25 was allowed and predicting no change gives 0.44. That supports a large change's direction, and not its size. The other quantities are unchecked. No measured shift was compared for Rb.", "limits": "There is no silicon channel, gate metal or fixed charge, and the layer was put at the interface by hand. The potentials have no explicit long-range electrostatics. PET-MAD's energies favour large dipoles more than r²SCAN's do, so it probably exaggerates differences between layers. The slab's free faces can set its gap. The melt's height is fixed by an assumed volume for each oxide, which the added thickness mostly repeats.", "note": "This is one small glass. Its step scatters from glass to glass by 0.6 to 1.2 V, depending on the layer, so only the mean of many is a prediction. A state's shares are as the DFT code divides it among the atoms, and another division would give other shares.", "zero_of_the_shifts": "The blank only adds HfO₂ to HfO₂, which should shift nothing, yet its vacuum step lies 0.26 ± 0.05 V from that of the stack with no layer, for an unknown cause. So the zero of these shifts is unsure by about that much, and those from the blank were mostly more negative than the measured ones.", "threshold_shift_of_all_cells_V": {"mean": -1.18, "standard_error": 0.084, "cells": 128, "mean_from_the_stack_with_no_layer": -0.916}, "r2SCAN": {"vacuum_step_hafnia_less_silica_eV": 0.211, "slab_gap_eV": 3.254, "highest_filled_state_shares": {"O": 0.95, "Si": 0.0, "Hf": 0.05, "Ta": 0.0, "Rb": 0.0}, "lowest_empty_state_shares": {"O": 0.36, "Si": 0.04, "Hf": 0.0, "Ta": 0.6, "Rb": 0.01}, "threshold_shift_V": -1.478, "largest_force_left_eV_per_angstrom": 0.096, "dopants": {"Rb": {"effective_coordination_number": 5.34, "oxygen_bond_angstrom": 2.896, "share_of_its_oxygens_on_Si": 0.32, "share_of_its_oxygens_on_Hf": 0.59}, "Ta": {"effective_coordination_number": 4.52, "oxygen_bond_angstrom": 1.914, "share_of_its_oxygens_on_Si": 0.41, "share_of_its_oxygens_on_Hf": 0.47}}, "Si_O_Si_bridges": 44, "oxygens_on_one_Si": 8, "O_O_bonds": 0}, "structure_from_the_learned_potentials": {"cell_angstrom": [10.5, 10.5, 30.0], "elements": "O O Si O O O O O O Si Si O Si Si Si O O O Si O O O Si O O O Si Si O O Si O O O Si O Si O O Si O O O O O Si O Si O Si Si O O Si Si Si O O O O O Si O O O O Si Si O O O O Hf O O Hf Hf O O Hf O O O Hf O O O O O O O O O Hf O O O Hf Hf O O Hf O Hf O O Hf O Hf O Hf O O O Hf O Hf Hf O O O O O Hf Hf O Hf Hf Hf Hf O O O O O O Hf O O O O Hf O O O Ta Rb O Ta O O Rb O O O O O O O Ta Rb Rb Ta O", "tags": "01111011100000101111101111100001011011100010001001100011011011101101010121122121111122211211222211222111122221212111122222112112111111221122222211111111111111111111", "positions_angstrom": [[4.499, 5.243, 8.294], [0.037, 1.422, 11.548], [6.205, 2.443, 11.015], [4.891, 7.908, 12.727], [1.593, 4.814, 12.46], [5.368, 9.921, 8.124], [4.888, 5.362, 12.966], [8.865, 0.065, 10.206], [8.748, 5.389, 11.504], [0.792, 3.009, 8.945], [7.914, 2.068, 6.671], [8.447, 5.785, 8.804], [2.76, 0.124, 5.93], [0.438, 2.083, 6.16], [9.231, 6.19, 10.171], [2.792, 8.955, 5.517], [5.54, 2.313, 12.504], [8.805, 7.787, 10.131], [8.26, 5.446, 13.064], [10.027, 8.906, 12.098], [0.352, 5.898, 10.242], [0.823, 3.657, 5.776], [1.723, 5.761, 11.156], [5.898, 1.124, 10.122], [6.191, 9.544, 14.542], [7.27, 4.163, 13.383], [1.088, 8.645, 11.618], [3.788, 9.513, 8.318], [1.086, 4.467, 8.226], [6.609, 2.054, 5.666], [2.963, 7.455, 6.348], [3.123, 5.352, 10.431], [4.731, 3.863, 6.04], [2.12, 9.676, 12.24], [4.663, 5.151, 9.917], [4.02, 1.155, 5.512], [1.614, 1.901, 11.429], [1.824, 7.24, 11.792], [5.567, 6.313, 10.666], [8.201, 5.135, 7.347], [9.337, 1.757, 5.917], [6.716, 5.608, 6.778], [7.85, 2.317, 11.196], [8.079, 3.522, 7.375], [2.84, 0.066, 7.55], [6.01, 0.874, 8.54], [7.16, 6.682, 12.967], [5.057, 2.26, 6.198], [9.622, 5.495, 6.577], [9.214, 1.65, 10.576], [3.425, 10.18, 11.39], [3.342, 8.028, 7.825], [1.396, 0.926, 5.47], [5.08, 5.308, 6.765], [1.915, 3.752, 13.624], [5.676, 6.62, 12.272], [7.493, 1.018, 7.861], [0.67, 9.026, 10.035], [2.019, 2.302, 12.918], [1.676, 6.366, 6.364], [1.666, 3.053, 10.273], [4.886, 9.184, 13.761], [9.752, 2.74, 9.516], [4.261, 6.503, 5.967], [3.692, 9.408, 9.98], [9.339, 5.468, 14.238], [0.707, 5.04, 6.714], [9.594, 9.138, 10.508], [0.707, 1.94, 7.742], [2.866, 1.088, 10.843], [5.08, 1.998, 7.811], [4.49, 10.309, 12.597], [9.022, 4.792, 22.991], [2.113, 7.617, 20.457], [9.476, 6.557, 16.56], [3.77, 2.205, 24.096], [7.27, 2.206, 24.098], [7.201, 5.192, 18.827], [5.519, 6.154, 24.471], [2.008, 9.159, 19.047], [2.012, 10.302, 20.884], [5.518, 7.466, 20.115], [9.034, 9.287, 17.072], [9.099, 9.316, 19.13], [0.266, 8.928, 22.715], [9.023, 3.349, 24.52], [3.77, 8.927, 22.712], [1.68, 9.106, 16.856], [4.212, 6.168, 16.123], [3.774, 6.206, 22.513], [5.481, 4.997, 20.862], [9.1, 10.362, 20.904], [7.264, 8.926, 22.713], [9.014, 10.04, 22.998], [7.268, 6.207, 22.513], [9.015, 0.906, 24.471], [1.957, 5.106, 20.808], [0.216, 6.562, 20.333], [5.518, 10.044, 23.001], [7.274, 3.677, 22.705], [2.019, 3.347, 24.514], [0.324, 1.323, 20.423], [7.28, 2.633, 18.783], [5.62, 3.786, 19.14], [9.011, 5.082, 20.823], [0.27, 6.208, 22.511], [5.522, 4.794, 22.99], [5.519, 0.909, 24.477], [0.267, 7.451, 24.101], [8.77, 7.614, 20.237], [3.768, 7.452, 24.101], [4.377, 2.907, 17.783], [9.014, 8.595, 24.525], [5.525, 10.362, 20.943], [8.98, 3.805, 19.115], [0.209, 5.218, 18.887], [7.152, 6.412, 20.436], [0.268, 2.204, 24.095], [2.018, 6.152, 24.467], [3.772, 3.676, 22.703], [2.018, 0.905, 24.468], [0.266, 0.957, 22.512], [7.394, 10.313, 18.934], [7.216, 1.131, 20.371], [7.265, 7.451, 24.102], [2.265, 2.348, 20.285], [1.858, 3.968, 19.11], [2.018, 10.039, 22.996], [3.742, 4.268, 16.495], [3.813, 6.489, 20.293], [0.315, 10.497, 18.922], [8.993, 2.343, 20.585], [0.257, 7.945, 18.758], [3.766, 5.056, 18.8], [3.776, 0.957, 22.514], [2.018, 8.595, 24.524], [3.837, 0.92, 20.408], [0.24, 2.708, 18.879], [7.266, 0.957, 22.514], [0.27, 3.677, 22.701], [5.515, 8.598, 24.53], [2.022, 4.791, 22.99], [9.018, 6.154, 24.469], [5.521, 3.351, 24.516], [9.378, 3.878, 16.906], [10.412, 5.004, 15.954], [0.805, 1.326, 16.428], [10.369, 8.793, 14.73], [5.463, 3.764, 13.74], [3.744, 8.774, 14.93], [5.586, 3.602, 15.553], [6.88, 7.257, 16.195], [5.495, 3.758, 10.332], [3.355, 3.825, 14.42], [1.444, 6.64, 15.929], [3.472, 0.005, 18.709], [3.382, 7.73, 18.163], [1.793, 4.172, 16.976], [0.722, 3.737, 14.671], [3.016, 7.653, 16.309], [8.522, 0.022, 13.807], [5.707, 0.547, 16.9], [10.436, 8.233, 16.393], [5.376, 2.297, 20.407]]}, "structure_after_r2SCAN": {"cell_angstrom": [10.5, 10.5, 30.0], "elements": "O O Si O O O O O O Si Si O Si Si Si O O O Si O O O Si O O O Si Si O O Si O O O Si O Si O O Si O O O O O Si O Si O Si Si O O Si Si Si O O O O O Si O O O O Si Si O O O O Hf O O Hf Hf O O Hf O O O Hf O O O O O O O O O Hf O O O Hf Hf O O Hf O Hf O O Hf O Hf O Hf O O O Hf O Hf Hf O O O O O Hf Hf O Hf Hf Hf Hf O O O O O O Hf O O O O Hf O O O Ta Rb O Ta O O Rb O O O O O O O Ta Rb Rb Ta O", "tags": "01111011100000101111101111100001011011100010001001100011011011101101010121122121111122211211222211222111122221212111122222112112111111221122222211111111111111111111", "positions_angstrom": [[4.499, 5.243, 8.294], [-0.008, 1.523, 11.581], [6.197, 2.538, 11.021], [4.896, 8.162, 12.611], [1.532, 4.975, 12.348], [5.368, 9.921, 8.124], [4.886, 5.62, 12.886], [8.835, 0.145, 10.228], [8.801, 5.569, 11.441], [0.792, 3.009, 8.945], [7.914, 2.068, 6.671], [8.447, 5.785, 8.804], [2.76, 0.124, 5.93], [0.438, 2.083, 6.16], [9.27, 6.317, 10.089], [2.792, 8.955, 5.517], [5.569, 2.491, 12.527], [8.852, 7.907, 9.954], [8.26, 5.727, 12.967], [10.012, 8.894, 12.04], [0.39, 6.06, 10.113], [0.823, 3.657, 5.776], [1.733, 5.903, 11.055], [5.889, 1.217, 10.112], [6.296, 9.803, 14.358], [7.273, 4.449, 13.316], [1.097, 8.77, 11.592], [3.788, 9.513, 8.318], [1.086, 4.467, 8.226], [6.609, 2.054, 5.666], [2.963, 7.455, 6.348], [3.134, 5.428, 10.388], [4.731, 3.863, 6.04], [2.122, 9.786, 12.254], [4.675, 5.246, 9.907], [4.02, 1.155, 5.512], [1.559, 2.025, 11.472], [1.89, 7.386, 11.664], [5.542, 6.481, 10.565], [8.201, 5.135, 7.347], [9.337, 1.757, 5.917], [6.716, 5.608, 6.778], [7.84, 2.415, 11.184], [8.079, 3.522, 7.375], [2.84, 0.066, 7.55], [6.01, 0.874, 8.54], [7.166, 6.95, 12.788], [5.057, 2.26, 6.198], [9.622, 5.495, 6.577], [9.192, 1.725, 10.579], [3.388, 10.31, 11.357], [3.342, 8.028, 7.825], [1.396, 0.926, 5.47], [5.08, 5.308, 6.765], [1.85, 3.99, 13.572], [5.665, 6.858, 12.158], [7.493, 1.018, 7.861], [0.69, 9.234, 10.023], [1.933, 2.49, 12.952], [1.676, 6.366, 6.364], [1.609, 3.155, 10.295], [4.956, 9.459, 13.634], [9.74, 2.758, 9.478], [4.261, 6.503, 5.967], [3.652, 9.503, 9.965], [9.347, 5.868, 14.112], [0.707, 5.04, 6.714], [9.604, 9.231, 10.466], [0.707, 1.94, 7.742], [2.783, 1.204, 10.839], [5.08, 1.998, 7.811], [4.514, 10.552, 12.474], [8.93, 5.485, 22.787], [2.023, 8.272, 20.29], [9.48, 7.109, 16.328], [3.679, 2.898, 23.893], [7.179, 2.899, 23.895], [7.113, 5.833, 18.633], [5.428, 6.847, 24.268], [1.949, 9.794, 18.882], [1.93, 10.966, 20.677], [5.44, 8.13, 19.912], [9.012, 9.86, 16.83], [9.028, 9.963, 18.905], [0.175, 9.622, 22.511], [8.931, 4.043, 24.317], [3.678, 9.621, 22.508], [1.705, 9.653, 16.688], [4.174, 6.645, 16.012], [3.683, 6.899, 22.309], [5.394, 5.676, 20.656], [9.023, 11.009, 20.68], [7.173, 9.62, 22.51], [8.923, 10.734, 22.794], [7.177, 6.901, 22.309], [8.924, 1.599, 24.267], [1.847, 5.769, 20.603], [0.135, 7.194, 20.119], [5.426, 10.737, 22.798], [7.183, 4.371, 22.501], [1.928, 4.04, 24.311], [0.234, 1.954, 20.23], [7.186, 3.273, 18.609], [5.53, 4.424, 18.982], [8.94, 5.755, 20.614], [0.179, 6.901, 22.308], [5.431, 5.487, 22.786], [5.427, 1.602, 24.274], [0.175, 8.144, 23.898], [8.675, 8.262, 19.975], [3.677, 8.145, 23.897], [4.252, 3.448, 17.685], [8.923, 9.289, 24.322], [5.448, 11.029, 20.721], [8.885, 4.436, 18.951], [0.138, 5.857, 18.65], [7.061, 7.073, 20.236], [0.177, 2.898, 23.891], [1.926, 6.845, 24.264], [3.681, 4.369, 22.499], [1.927, 1.598, 24.264], [0.175, 1.65, 22.308], [7.352, 10.983, 18.687], [7.132, 1.772, 20.163], [7.173, 8.145, 23.898], [2.182, 2.993, 20.112], [1.78, 4.59, 18.951], [1.926, 10.732, 22.792], [3.676, 4.751, 16.345], [3.736, 7.148, 20.075], [0.254, 11.12, 18.716], [8.902, 2.996, 20.41], [0.203, 8.568, 18.534], [3.677, 5.64, 18.625], [3.684, 1.65, 22.31], [1.926, 9.288, 24.32], [3.761, 1.587, 20.211], [0.153, 3.343, 18.717], [7.174, 1.651, 22.311], [0.179, 4.37, 22.497], [5.424, 9.292, 24.326], [1.93, 5.484, 22.786], [8.927, 6.847, 24.266], [5.429, 4.045, 24.312], [9.279, 4.441, 16.754], [10.403, 5.502, 15.843], [0.662, 1.846, 16.284], [10.491, 9.374, 14.572], [5.464, 4.034, 13.673], [3.812, 9.193, 14.812], [5.569, 4.02, 15.482], [6.868, 7.602, 16.078], [5.518, 3.877, 10.345], [3.309, 4.117, 14.321], [1.445, 7.16, 15.818], [3.414, 0.614, 18.523], [3.346, 8.277, 18.069], [1.719, 4.712, 16.801], [0.651, 4.102, 14.598], [3.004, 8.157, 16.212], [8.561, 0.445, 13.766], [5.583, 1.028, 16.69], [10.441, 8.785, 16.231], [5.299, 2.97, 20.262]]}, "run_times": ["melt and quench of 2 cells with the learned potential PET-MAD, 64 runs (164 atoms): 2,657 to 6,683 s each on 4 vCPUs (AMD EPYC, Intel Xeon).", "r²SCAN relaxation, 128 runs (164 atoms): 102 to 1,099 s each on 16 vCPUs (AMD EPYC, Intel Xeon).", "HSE06 single point, 4 runs (164 atoms): 450 to 1,037 s each on 16 vCPUs (AMD EPYC, Intel Xeon)."]}